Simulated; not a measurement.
{"formula": "P", "space_group": "Pm", "property": "Bader charges", "method": {"name": "r²SCAN+rVV10, with Bader's analysis of the density", "program": "our DFT code", "known_error": "In our tests on over 100 crystals, our DFT code's and VASP's mean charges of an element differed by 0.01 e in the median, and by about 0.3 e at most, in perchlorates, where our DFT code's match a calculation with all the electrons."}, "notes": ["Sites are numbered by element in the order of the structure's list, and are given only where an element's atoms differ by 0.05 e or more.", "A Bader charge is not an oxidation state: in a salt it's usually smaller, and in an alloy it also counts how the atoms share the space.", "Our own script averages the atoms' charges, and gives any maximum of the density on a bond between two like atoms of a non-metal or metalloid to those atoms.", "The remaining notes are on the crystal's structure and ground state.", "The gap in r²SCAN+rVV10 is typically 20 to 30% too narrow, by our tests."], "values": {"mean_charges_e": {"P": 0.0}, "charges_of_unlike_sites_e": {"P1": 0.08, "P2": -0.09, "P3": 0.0, "P4": -0.02, "P5": 0.04, "P6": -0.02}, "mean_basin_volumes_Å3": {"P": 22.9}}, "structure": {"cell": {"a": 5.585, "b": 7.289, "c": 6.255, "beta": 104.17}, "sites": [["P", "1a", 0, 0, 0], ["P", "1a", 0.3861, 0, 0.208], ["P", "2c", 0.0705, 0.2347, 0.7938], ["P", "2c", 0.4468, 0.1546, 0.7661], ["P", "2c", 0.4698, 0.2365, 0.4317], ["P", "2c", 0.8625, 0.1571, 0.4599]], "relaxed_in": "r²SCAN+rVV10", "starting_structure": "a calculated one from the Alexandria database"}, "ground_state": {"method": "r²SCAN+rVV10", "program": "our DFT code", "energy_above_hull_meV_per_atom": 98, "magnetic_order": "none"}, "notes_on_the_results": {"notes": ["The basins leave out 7% of the cell, where the density is under 0.001 electrons per bohr³.", "The remaining notes are on the crystal's structure and ground state.", "The crystal lies 98 meV per atom above another structure of this formula, in space group P2/c."]}, "run_times": {"this_property": ["Our DFT code, r²SCAN+rVV10 single point with Bader charges (10 atoms, 160 k-points): 10 s on 16 vCPUs (AMD EPYC)."]}}